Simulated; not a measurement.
{"formula": "C8H4O8Pb2", "space_group": "P-1", "property": "band gap under pressure", "method": {"name": "r²SCAN+rVV10, from cells of slightly less and more volume with the shape and atoms relaxed, at 0 K", "program": "dft", "known_error": "In our tests of r²SCAN on nine mostly stiff crystals without moments, the gap's dE/d ln V was on average 1.0 eV from the measured one and its dE/dP 7 meV per GPa, though a soft crystal's error per GPa can be many times that."}, "notes": ["The slopes leave out spin–orbit coupling, which can change them.", "The remaining notes are on the crystal's structure and ground state.", "The gap in r²SCAN+rVV10 is typically 20 to 30% too narrow, by our tests.", "With spin–orbit coupling a gap in r²SCAN+rVV10 is usually too narrow, so it needn't be nearer the real one than the gap without."], "caution": "Some of these results are doubtful; see the notes after them.", "structure": {"cell": {"a": 7.847, "b": 8.142, "c": 8.697, "alpha": 72.39, "beta": 65.39, "gamma": 73.71}, "sites": [["Pb", "2i", 0.1039, 0.1926, 0.2864], ["Pb", "2i", 0.2957, 0.7093, 0.0774], ["H", "2i", 0.0477, 0.4045, 0.7293], ["H", "2i", 0.2058, 0.1512, 0.9099], ["H", "2i", 0.3881, 0.1648, 0.5205], ["H", "2i", 0.4752, 0.3883, 0.6229], ["C", "2i", 0.131, 0.0617, 0.6749], ["C", "2i", 0.1918, 0.3797, 0.6339], ["C", "2i", 0.2, 0.5039, 0.4632], ["C", "2i", 0.2649, 0.1813, 0.6389], ["C", "2i", 0.2811, 0.4824, 0.8494], ["C", "2i", 0.3268, 0.1746, 0.7876], ["C", "2i", 0.3333, 0.372, 0.7197], ["C", "2i", 0.5026, 0.9603, 0.1994], ["O", "2i", 0.0097, 0.026, 0.8231], ["O", "2i", 0.1242, 0.6628, 0.4623], ["O", "2i", 0.1486, -0.0038, 0.5512], ["O", "2i", 0.1564, 0.6169, 0.8545], ["O", "2i", 0.2833, 0.4437, 0.3272], ["O", "2i", 0.3644, 0.9191, 0.1894], ["O", "2i", 0.3695, 0.4272, 0.9557], ["O", "2i", 0.5031, 0.1139, 0.2025]], "relaxed_in": "r²SCAN+rVV10", "starting_structure": "a measured one from the Crystallography Open Database"}, "values": {"gap_slope_with_pressure_meV_per_GPa": null, "gap_slope_with_log_volume_eV": null, "least_direct_gap_slope_with_log_volume_eV": 1.06, "hydrostatic_bulk_modulus_GPa": 34.9}, "ground_state": {"method": "r²SCAN+rVV10", "program": "dft", "energy_above_hull_meV_per_atom": 159, "band_gap_eV": 4.04, "band_gap_with_spin_orbit_eV": 3.8, "magnetic_order": "none"}, "notes_on_the_results": {"notes": ["With 2% less and more volume (steps of 0.02 in ln V), and the shape and atoms relaxed, the pressure changes by +0.75 and −0.64 GPa, which is a bulk modulus of 34.9 GPa. Each 1% of volume changes a by 0.46%, b by −0.02% and c by 0.23%, and the angles too.", "The r²SCAN+rVV10 gap changes by +5 meV when squeezed and by −16 meV when stretched. Those make no single slope. The squeezed side alone gives a dE/d ln V of −0.24 eV and the stretched side −0.79, and neither counts as a result.", "The least direct gap changes by −25 meV when squeezed and by +17 meV when stretched, so its dE/d ln V is 1.06 eV and its dE/dP is −30.3 meV per GPa."]}, "run_times": {"this_property": ["r²SCAN+rVV10 relaxation in a fixed cell, 11 runs (44 atoms, 100 k-points): from 46 s (1 step) to 5.2 min (9 steps) on 16 vCPUs (Intel Xeon), summing to 30 min.", "r²SCAN+rVV10 single point with band energies, 3 runs (44 atoms, 3×3×3 k-mesh, bands at 54 k-points): 26 to 41 s each on 16 vCPUs (Intel Xeon), summing to 93 s.", "Together these used 8.3 vCPU-hours."]}}